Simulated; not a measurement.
{"formula": "Ti2PtAl", "space_group": "Immm", "property": "plasma frequency and Fermi velocity", "method": {"name": "r²SCAN", "program": "The DFT code and BoltzTraP2 26.3.1", "known_error": "In our tests on 28 metals, its plasma frequencies missed the measured ones by 13% in the median and were mostly too high, most of all in the magnets Fe and FeSn, at 1.7 and 2.6 times the measured."}, "notes": ["BoltzTraP2 interpolated the bands from 688 irreducible k-points. The sums over the Fermi surface are at 300 K, without spin–orbit coupling. The plasma frequency is Drude's, unscreened. All electrons are taken to have one mean free path λ, which isn't calculated. Correlations that make electrons heavier are left out.", "These are the figures of the magnetic order that is given, and can change much with that order.", "The remaining notes are on the crystal's structure and ground state.", "r²SCAN can give a metal moments that are too large, or that the real one lacks, and can choose the wrong order."], "structure": {"cell": {"a": 3.724, "b": 4.057, "c": 8.29}, "sites": [["Ti", "4i", 0, 0, 0.2418], ["Pt", "2b", 0, 0.5, 0.5], ["Al", "2d", 0.5, 0, 0.5]], "relaxed_in": "r²SCAN", "starting_structure": "a calculated one from the Alexandria database"}, "values": {"plasma_frequency_eV": 4.7, "rms_fermi_velocity_1e5_m_per_s": 4.55, "resistivity_times_mean_free_path_1e-16_ohm_m2": 10.9, "lowest_plasma_frequency_eV": 3.54, "highest_plasma_frequency_eV": 5.8, "resistivity_times_mean_free_path_along_best_axis_1e-16_ohm_m2": 7.08, "resistivity_times_mean_free_path_along_worst_axis_1e-16_ohm_m2": 21.4}, "ground_state": {"method": "r²SCAN", "program": "dft", "energy_above_hull_meV_per_atom": 33, "magnetic_order": "antiferromagnetic"}, "notes_on_the_results": {"notes": ["The plasma frequency is 5.80 eV along a, 4.49 along b and 3.54 along c, with a root mean square of 4.70. On their own k-mesh, these sums have 0.64 states per eV and atom at the Fermi level.", "The resistivity times λ is 7.08 × 10⁻¹⁶ Ω m² along a, 11.5 along b and 21.4 along c, with a harmonic mean of 10.9."]}, "run_times": {"this_property": ["r²SCAN single point with band energies, 5 runs (8 atoms, 1,728 k-points, spin-polarised): from 20 s (bands at 115 k-points) to 24 s (bands at 688 k-points) on 16 vCPUs (AMD EPYC), summing to 1.8 min.", "BoltzTraP2, band interpolation and Boltzmann transport, 3 runs (8 atoms, 20 bands): from 11 s (288 irreducible k-points) to 14 s (115 irreducible k-points) on 4 vCPUs (Intel Xeon), summing to 37 s.", "Together these used 32 vCPU-minutes."]}}